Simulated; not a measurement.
{"formula": "Ra2EuTeO6", "space_group": "Fm-3m", "property": "optical response and colour of a metal", "method": {"name": "r²SCAN", "program": "dft", "known_error": "In our tests on 21 metals, its reflectance near 633 nm missed the measured one by 4 percentage points in the median, but by 19 to 28 in copper, TiN and AuAl₂, and in an earlier test by 38 in VN."}, "notes": ["The spectrum is that of independent particles, without local fields or spin–orbit coupling. The free electrons' damping isn't calculated, but taken as 0.1 eV. The transitions between bands are smeared by 0.1 eV, and their lifetimes, which would smooth peaks and dips, are left out.", "A reflectance is a flat surface's at normal incidence, and the colour is that of its mirror reflection in daylight. They and ε are means over polarisations. The film is free-standing and has that mean ε, and the sunlight is AM1.5G. The sphere is far smaller than the wavelength, and a value for a range is a mean over photon energy. The dip is the lowest clear local minimum from 390 to 750 nm, and its place is only rough.", "These are the figures of the magnetic order that is given, and can change much with that order. The plasma energy and colour can be far off if the moments are false. r²SCAN misplaces the f levels of Eu, so the transitions from or to them are unreliable.", "The remaining notes are on the crystal's structure and ground state.", "Nearly all the compounds of Ra from which the hull is built are copies of like elements' compounds, so a missing competing phase is likelier than usual.", "r²SCAN can make the volume of a compound of divalent Eu 5% too small.", "r²SCAN can choose the wrong magnetic order in a metal."], "caution": "Some of these results are doubtful; see the notes after them.", "values": {"unscreened_plasma_energy_of_free_electrons_eV": null, "lowest_plasmon_eV": null, "interband_onset_eV": null, "reflectance_percent": {"450 nm": 14, "550 nm": 13, "633 nm": 10, "650 nm": 10}, "permittivity_at_633_nm": {"ε1": 3.8, "ε2": 0.0}, "dip_in_reflectance": {"wavelength_nm": 400, "reflectance_percent": 10}, "interband_ε2": {"0.5 eV": 9.2, "0.75 eV": 6.7, "1 eV": 2.7, "1.25 eV": 0.38, "1.5 eV": 0.03, "2 eV": 0.0, "3 eV": 1.1, "5 eV": 0.98}, "colour_CIELAB": {"L*": 42, "a*": -5, "b*": -3, "C*": 5}, "sunlight_absorbed_by_an_opaque_piece_percent": 87, "daylight_through_a_10_nm_film_percent": 94, "absorption_of_a_small_sphere_in_water_um2_per_um3": {"400 to 700 nm": 3.0, "700 to 1350 nm": 3.9}, "mean_interband_ε2_from_800_to_2500_nm": 3.4}, "structure": {"cell": {"a": 8.69}, "sites": [["Ra", "8c", 0.25, 0.25, 0.25], ["Eu", "4a", 0, 0, 0], ["Te", "4b", 0.5, 0.5, 0.5], ["O", "24e", 0.2739, 0, 0]], "relaxed_in": "r²SCAN", "starting_structure": "a guess, made by putting other elements into another crystal's structure, with its cell estimated from like compounds, by learned potentials and a fit to DFT's volumes"}, "ground_state": {"method": "r²SCAN", "program": "dft", "energy_above_hull_meV_per_atom": 0, "magnetic_order": "ferromagnetic", "kind_of_order_is_decided_in_this_method": false}, "notes_on_the_results": {"notes": ["In this method it is a semimetal, whose few free carriers depend on how the Fermi level is smeared. Their plasma energy comes out about 0.4 eV, which is too rough to count as a value, and the plasmon gets none either.", "Up to 8 eV, the mean ε₂ of the transitions between bands has local peaks of 1.5 at 2.8 eV and 2.2 at 5.7 eV. It is already over 1 at 0.3 eV, the lowest energy that is looked at, so no onset is given. But it falls under 1 higher up. Counting only energies below 5 eV, it stays there longest from 3.03 eV, and that stretch ends at 5.01 eV.", "Between 0.5 and 5 eV, a small sphere of it in water absorbs with its most prominent peak at 0.97 eV, where its cross-section for each volume is 15 μm² per μm³ and ε is −0.01 + 3.1i. The sphere's plasmon needs ε₁ near −3.5 and a small ε₂.", "The remaining notes are on the crystal's structure and ground state.", "The crystal's relaxation began in space group R-3 with 10 atoms in the primitive cell, and ended within 0.03 Å of the higher symmetry of space group Fm-3m.", "The magnetic order is undecided, since the lowest states are too close to rank with confidence.", "r²SCAN puts europium's filled 4f states too high, which often closes a gap, and then makes its magnetic order unreliable. In that functional the crystal's electrons nearly fill whole bands, so the real one may well be a semiconductor.", "Spin–orbit coupling takes the ground state's density of states at the Fermi level from 0.10 to 0.00 per eV per atom."]}, "run_times": {"this_property": ["r²SCAN single point with independent-particle optics (10 atoms, 8×8×8 k-mesh, 72 empty bands, k·p interpolation between the k-points, spin-polarised): 37 min on 16 vCPUs (AMD EPYC)."]}}